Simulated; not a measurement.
{"formula": "UCu4Au", "space_group": "F-43m", "property": "relaxed structure and formation energy", "method": {"name": "r²SCAN", "program": "dft", "known_error": "On compounds of Pa to Cm in our tests, with or without rVV10, it missed over 50 measured formation enthalpies by 0.07 to 0.08 eV per atom and 147 volumes by 2.2% on average."}, "notes": ["A learned potential took the relaxation's first steps, and DFT finished it. No distortion of lower symmetry was looked for, except any that an order of spins or orbitals brings, so the crystal may be unstable against one.", "The values with spin–orbit coupling rest on a further run, with no atom moved and the spins started along c. All the others leave it out. With Pa to Cm we haven't tested the coupling's effect on the formation energy, which can differ much between functionals.", "The hull is built from a list of measured and predicted phases of these elements, in the same method. Most of those were relaxed by a learned potential and then loosely by DFT, which in a few left the potential's cell as it was.", "In our tests the cohesive energies of 22 transition metals missed by 0.4 eV per atom on average, and a compound carries its elements' errors in proportion.", "In our tests the cohesive energies of Th to Cm missed by up to 1 eV per atom.", "The states at the Fermi level are averaged over about 0.1 eV.", "The formation energy is relative to α-U, fcc Cu and fcc Au.", "Our list of phases has no other structure of this formula, so none was compared.", "A partly filled 5f shell has several states in r²SCAN, and a calculation can end in one that is up to 0.1 eV per atom above the lowest, with another gap and another ranking of the magnetic orders. In our tests, r²SCAN's volumes for metals with moments on uranium ran from 4% too small to 7% too large.", "The moments on uranium are the spins alone, without the orbital moment, which opposes the spin and is usually as large or larger. The real moments on uranium, and their order, may be quite different, and in many such metals they vanish.", "Uranium has no stable isotope, so this crystal is radioactive.", "DFT can miss strong correlation in the 5f bands of uranium, so the real states at the Fermi level may be quite different.", "r²SCAN can give a metal moments that are too large, or that the real one lacks, and can choose the wrong order."], "caution": "Some of these results are doubtful; see the notes after them.", "values": {"formation_energy_eV_per_atom": -0.136, "energy_above_hull_meV_per_atom": 0, "cohesive_energy_eV_per_atom": 4.21, "band_gap_eV": 0.0, "states_at_fermi_level_per_eV_per_atom": 0.58, "unenhanced_sommerfeld_coefficient_mJ_per_K2_per_mol_of_atoms": 1.36, "density_g_per_cm3": 12.64, "volume_Å3_per_atom": 15.09, "magnetic_order": "antiferromagnetic", "kind_of_order_is_decided_in_this_method": true, "net_moment_μB_per_formula_unit": 0.0, "formation_energy_with_spin_orbit_eV_per_atom": -0.155, "band_gap_with_spin_orbit_eV": 0.0, "states_at_fermi_level_with_spin_orbit_per_eV_per_atom": 0.66, "dimensions_of_bonding": 3, "is_polar": false, "nearest_neighbours_Å": {"Cu–Cu": 2.49, "Cu–Au": 2.95, "U–Cu": 2.96}, "neighbours": {"U": "12 Cu at 2.96 Å and 4 Au at 3.09 Å", "Cu": "6 Cu (3 at 2.49 and 3 at 2.55 Å), 3 Au at 2.95 Å and 3 U at 2.96 Å [icosahedron]", "Au": "12 Cu at 2.95 Å and 4 U at 3.09 Å"}, "lowest_mixture_of_other_formulas": [{"formula": "Cu", "share_of_atoms": 0.667}, {"formula": "UAu2", "space_group": "P6/mmm", "share_of_atoms": 0.25, "formation_energy_eV_per_atom": -0.482, "structure_is_from": "the Materials Project"}, {"formula": "U", "share_of_atoms": 0.083}], "energy_above_that_mixture_meV_per_atom": -15}, "measured": ["Measured: Sommerfeld coefficient 17 mJ/(K²·mol of atoms) (AuBe5 type, polycrystal, fit 2-30 K, below magnetic ordering).", "Measured: band gap 0 eV (AuBe5 type, a metal, no gap)."], "structure": {"cell": {"a": 7.128}, "sites": [["U", "4a", 0, 0, 0], ["Cu", "16e", 0.6237, 0.6237, 0.6237], ["Au", "4c", 0.25, 0.25, 0.25]], "relaxed_in": "r²SCAN", "before_relaxation": {"source": "a calculated one from the Materials Project", "space_group": "F-43m", "cell": {"a": 7.147}, "sites": [["U", "4a", 0, 0, 0], ["Cu", "16e", 0.6239, 0.6239, 0.6239], ["Au", "4c", 0.25, 0.25, 0.25]]}}, "notes_on_the_results": {"notes": ["The relaxed crystal is itself among the listed phases, one from the Materials Project, and the Materials Project or the COD lists a sample in its space group.", "In its magnetic order, a distortion strains the crystal by up to 0.7% and shifts atoms by up to 0.02 Å, which is averaged out in the structure that is given."]}, "run_times": {"relaxation_and_ground_state": ["r²SCAN single point, 8 runs: from 11 s (6 atoms, 8×8×8 k-mesh, light settings) to 2.1 min (12 atoms, 256 k-points, spin-polarised, light settings) on 4 vCPUs (AMD EPYC), summing to 7.5 min.", "r²SCAN single point, 3 runs (spin-polarised): from 40 s to 1.8 min (both of those: 12 atoms, 500 k-points) on 16 vCPUs (AMD EPYC), summing to 3.8 min.", "r²SCAN relaxation (6 atoms, 432 k-points, spin-polarised, 5 steps): 78 s on 4 vCPUs (AMD EPYC).", "r²SCAN relaxation, 3 runs (12 atoms, spin-polarised): from 2.8 min (256 k-points, 6 steps) to 6.2 min (500 k-points, 8 steps) on 16 vCPUs (AMD EPYC), summing to 12 min.", "r²SCAN single point with band energies (12 atoms, 500 k-points, bands at 150 k-points, spin-polarised): 77 s on 16 vCPUs (AMD EPYC).", "r²SCAN single point with density of states (12 atoms, 108 k-points, 864-point k-mesh for the density of states, spin-polarised): 31 s on 16 vCPUs (AMD EPYC).", "r²SCAN+SOC single point with density of states (12 atoms, 108 k-points, 864-point k-mesh for the density of states): 57 min on 16 vCPUs (AMD EPYC).", "Together these used 20 vCPU-hours."]}}